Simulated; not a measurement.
{"formula": "MgSiO3", "space_group": "C2/c", "property": "point defect", "of": {"defect": "Cl on O's site", "site": ["O", "8f", 0.1222, 0.2521, 0.1579]}, "method": {"name": "r²SCAN supercell at one k-point, searched from several starting structures in PBEsol, corrected for its size, and set against HSE06's band edges", "program": "VASP 6.6.1, with our DFT code for the band edges and the permittivity, and pydefect 0.10.1 for the correction", "known_error": "Twenty donors' levels were 0.15 eV from measured ones on average, but the seven deeper than 0.1 eV were 0.4 off and the worst 1.4; formation energies were 0.5 eV off for Schottky and Frenkel pairs, nearly all in halides, and a like calculation of neutral oxygen vacancies was 0.8 eV off."}, "notes": ["The remaining notes are on the crystal's structure and ground state.", "The gap in r²SCAN is typically 20 to 30% too narrow, by our tests."], "caution": "Some of these results are doubtful; see the notes after them.", "structure": {"cell": {"a": 10.064, "b": 8.719, "c": 5.309, "beta": 112.5}, "sites": [["Mg", "4e", 0, 0.0976, 0.25], ["Mg", "4e", 0, 0.7378, 0.25], ["Si", "8f", 0.2081, 0.4097, 0.2039], ["O", "8f", 0.1183, 0.0931, 0.6647], ["O", "8f", 0.1222, 0.2521, 0.1579], ["O", "8f", 0.1513, 0.4709, 0.8827]], "relaxed_in": "r²SCAN", "starting_structure": "a calculated one from the Materials Project"}, "values": {"host_band_gap_eV": 6.58, "stable_charges": [1, -1], "further_charges_may_be_stable": true, "transition_levels": [{"charges": "+1/-1", "above_valence_band_eV": 5.32, "below_conduction_band_eV": 1.26}], "formation_energy_with_fermi_level_at_valence_band_top_eV": {"+1": -1.62, "0": 3.79, "-1": 9.01}, "formation_energy_with_fermi_level_in_mid_gap_eV": 1.67, "growth_for_these_energies": {"favours_the_defect": "most", "chemical_potentials_from_elements_at_0_K_eV": {"Cl": -2.39, "O": -4.53}, "in_equilibrium_with": ["elemental Si", "solid Mg₂SiO₄ from the Materials Project", "solid MgCl₂ from the Materials Project"]}, "capture_of_a_carrier": {"charge_before": -1, "captures": "hole", "zero_phonon_line_eV": 5.23, "relaxation_energy_eV": 1.9, "mean_phonon_energy_meV": 81, "huang_rhys_factor": 23.3, "classical_barrier_to_nonradiative_capture_eV": 1.46, "emission_peak_if_radiative_eV": 3.33, "emission_width_at_300_K_eV": 0.97}}, "ground_state": {"method": "r²SCAN", "program": "our DFT code", "energy_above_hull_meV_per_atom": 7, "magnetic_order": "none"}, "notes_on_the_results": {"notes": ["Charges from +1 to −1 were calculated, in a supercell of 80 atoms whose images lie 10.1 Å apart. There, at one mean-value k-point, away from Γ, VASP relaxed 13 defect structures with PBEsol, and then, with r²SCAN, the best at each charge that the defect held. A relaxation stops, often at its first step in the second functional, once it is predicted to gain under 4 meV more in the first or 8 meV in the second, and that gain is counted. One that runs out of steps may have up to 50 meV left. The size correction (after Kumagai and Oba) uses a static permittivity of 6.0 to 7.0 by axis. Of three sites it is on the one that is lowest at a charge of +1, by 0.52 and 0.70 eV in PBEsol. Its other charges were started only there, and on another site its levels may differ.", "Aligned by the mean electrostatic potential, HSE06's valence-band top lies 0.87 eV below r²SCAN's, and its conduction-band bottom 0.24 eV above r²SCAN's, whose gap is 5.47 eV with the supercell's settings. Unless it is said below, a deep level stays put while those edges move, so its depth changes by that edge's shift.", "The level (+1/−1) takes more than one electron at once, but there the charge 0 lies 0.09 eV higher, so near that a negative U isn't shown.", "At a charge of +1, it has 1 Si at 2.06 Å and 2 Mg at 2.38 to 2.52 Å, where O had 1 Si at 1.59 Å and 2 Mg at 2.01 to 2.04 Å, and lies 0.4 Å off the site. At a charge of −1, it has 2 Mg at 2.28 to 2.49 Å, 1 Si at 2.57 Å and 1 O at 2.70 Å, where O had 1 Si at 1.59 Å, 2 Mg at 2.01 to 2.04 Å and 1 O at 2.49 Å, and lies 0.4 Å off the site, and one Si atom has moved 1.0 Å away from the defect's site.", "At a charge of −1 the defect can capture a hole from the valence-band top, which frees 5.23 eV. The atoms then move, by 2.2 amu^½ Å in mass-weighted distance, and give 1.90 eV to phonons, so the emission peaks at 3.33 eV. Of that relaxation, 0.37 eV is the correction for the cell's size, mostly for the ions' polarisation beyond it. The motion and its forces are only those within the cell. By the forces that set off that motion, the phonons' mean energy is 81 meV, and so the Huang–Rhys factor is 23. That makes the band 0.92 eV wide at half its height in the cold, and 0.97 eV at 300 K. The two states' parabolas cross 1.5 eV up, which is the classical barrier to capture without light. Any error in HSE06's gap passes into these energies. This capture is at the level (0/−1), 5.23 eV above the valence-band top and 1.36 eV below the conduction-band bottom. That isn't among the levels above, since the state at a charge of 0 misses being stable by 0.09 eV where it comes nearest. In that state, with one unpaired electron and 59% of the atoms' spin on one Si and one O, it has 1 Si at 2.31 Å, 2 Mg at 2.34 to 2.49 Å and 3 O at 2.68 to 2.78 Å, where O had 1 Si at 1.59 Å, 2 Mg at 2.01 to 2.04 Å and 3 O at 2.49 to 2.76 Å, and lies 0.4 Å off the site, and one Si atom has moved 0.8 Å away from the defect's site. Stiff modes rule the phonons' mean energy, so the Huang–Rhys factor is a lower bound. The hole is taken from its band's edge, though by this method it first traps itself in this crystal, by 0.91 eV, which would lower the zero-phonon line by as much. In our tests in GaN, this method's emission peaks were 0.15 to 0.9 eV too low.", "Cl₂ and O₂ are taken as no richer than at 1000 K and 1 bar, and all else is at 0 K. With the Fermi level less than 1.62 eV above the valence-band top its energy is below zero, so it would form until it had pushed the Fermi level back.", "Only the nearest neighbours are listed, so longer bonds may be left out. HSE06 often makes so wide a gap too narrow, by a few tenths of an eV or, in the widest, by over 2 eV, so levels may lie further from one edge or both than is given, and one just inside the true gap may be missed. The edges' error also passes into the formation energies of charged states, and of those with a shallow or localised carrier.", "The remaining notes are on the crystal's structure and ground state.", "The crystal lies 7 meV per atom above another structure of this formula, a measured one (COD 1548551) in space group P2_1/c."]}, "run_times": {"this_property": ["Our DFT code, r²SCAN single point (20 atoms, 45 k-points): 10 s on 4 vCPUs (AMD EPYC 7R43).", "Our DFT code, HSE06 single point with band energies (20 atoms, 30 k-points, bands at 1 k-point): 41 s on 16 vCPUs (AMD EPYC).", "Our DFT code, r²SCAN single point with band energies (20 atoms, 100 k-points, bands at 4 k-points): 12 s on 4 vCPUs (AMD EPYC).", "Our DFT code, r²SCAN DFPT Γ-point phonons, permittivity and Born charges with their ground state (20 atoms, 45 k-points, further k-points of its own for the field's response): 2.0 min on 4 vCPUs (Intel Xeon Platinum 8488C).", "pydefect, finite-size charge corrections, 13 runs: 2 to 3 s each on 4 vCPUs (AMD EPYC), summing to 34 s.", "Its runs, timed or not, include those on the perfect crystal, and any on an element, but not those behind its hull of competing phases."]}}